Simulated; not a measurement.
{"formula": "BaNdMn2O5", "space_group": "P4/mmm", "property": "Bader charges", "method": {"name": "r²SCAN+U (U = 1.7 eV on Mn), with Bader's analysis of the density", "program": "our DFT code", "known_error": "In our tests on ten compounds of lanthanides with 4f in the core, our DFT code's charge on the lanthanide was 0.03 to 0.08 e higher than VASP's, and no other element's differed by more."}, "notes": ["A Bader charge is not an oxidation state: in a salt it's usually smaller, and in an alloy it also counts how the atoms share the space.", "Our own script averages the atoms' charges, and gives any maximum of the density on a bond between two like atoms of a non-metal or metalloid to those atoms.", "Electrons between the atoms, as in an electride, count as an atom's unless the density has a maximum there.", "The remaining notes are on the crystal's structure and ground state.", "Nd is calculated as trivalent, with its 4f electrons held in the core, so their moment and levels are left out. Its PAW file is pslibrary's, regenerated with an added f projector that was set by agreement with VASP.", "r²SCAN+U can choose the wrong magnetic order, or give one to a crystal that really has none."], "caution": "The crystal's structure or ground state is in some doubt; see the notes after the results.", "structure": {"cell": {"a": 3.981, "c": 7.709}, "sites": [["Ba", "1a", 0, 0, 0], ["Nd", "1b", 0, 0, 0.5], ["Mn", "2h", 0.5, 0.5, 0.2614], ["O", "1c", 0.5, 0.5, 0], ["O", "4i", 0, 0.5, 0.3057]], "relaxed_in": "r²SCAN+U (U = 1.7 eV on Mn)", "starting_structure": "a calculated one from the Materials Project"}, "values": {"mean_charges_e": {"Ba": 1.57, "Nd": 2.19, "Mn": 1.57, "O": -1.38}, "mean_basin_volumes_Å3": {"Ba": 22.4, "Nd": 15.6, "Mn": 9.7, "O": 13.0}}, "ground_state": {"method": "r²SCAN+U", "program": "our DFT code", "energy_above_hull_meV_per_atom": 0, "magnetic_order_without_4f_moments": "antiferromagnetic", "kind_of_order_is_decided_in_this_method": false}, "notes_on_the_results": {"notes": ["The remaining notes are on the crystal's structure and ground state.", "The Mn ions lie on a symmetry axis and, by a rough count from the net moment, may have their d level partly filled, and no run started from a Jahn–Teller distortion that alternates from ion to ion. So r²SCAN+U could have missed a gap that needs such a distortion, or an order of the orbitals or charges.", "The crystal comes out as a metal with its U, which suits insulators: a U favours moments, and an order of charges or orbitals that would open a gap can be missed."]}, "run_times": {"this_property": ["Our DFT code, r²SCAN+U single point with Bader charges (9 atoms, 810 k-points, spin-polarised): 1.7 min on 4 vCPUs (AMD EPYC)."]}}